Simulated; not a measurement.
{"formula": "NaSrHfSbO6", "space_group": "F-43m", "property": "relaxed structure and formation energy", "method": {"name": "r²SCAN", "program": "dft", "known_error": "On oxides and halides in our tests, it missed measured formation enthalpies by 0.07 eV per atom and volumes by 1% on average. Its competing phases and elements may have used any of our builds. Put on one zero, their energies agreed within 0.13 meV per atom in nine of ten, but about one magnetic run in fifty ended in another state."}, "notes": ["A learned potential took the relaxation's first steps, and DFT finished it. No distortion of lower symmetry was looked for, except any that an order of spins or orbitals brings, so the crystal may be unstable against one.", "The values with spin–orbit coupling rest on a further run, with no atom moved. All the others leave it out.", "The hull is built from a list of measured and predicted phases of these elements, in the same method. Most of those were relaxed by a learned potential and then loosely by DFT, which in a few left the potential's cell as it was.", "In our tests the cohesive energies of 22 transition metals missed by 0.4 eV per atom on average, and a compound carries its elements' errors in proportion.", "Our list of phases has no other structure of this formula, so none was compared.", "The relaxed crystal is itself among the listed phases, one from the Materials Project.", "The gap in r²SCAN is typically 20 to 30% too narrow, by our tests."], "structure": {"cell": {"a": 8.035}, "sites": [["Na", "4a", 0, 0, 0], ["Sr", "4b", 0.5, 0.5, 0.5], ["Hf", "4c", 0.25, 0.25, 0.25], ["Sb", "4d", 0.75, 0.75, 0.75], ["O", "24g", 0.5054, 0.25, 0.25]], "relaxed_in": "r²SCAN", "before_relaxation": {"source": "a calculated one from the Materials Project", "space_group": "F-43m", "cell": {"a": 8.102}, "sites": [["Na", "4a", 0, 0, 0], ["Sr", "4b", 0.5, 0.5, 0.5], ["Hf", "4c", 0.25, 0.25, 0.25], ["Sb", "4d", 0.75, 0.75, 0.75], ["O", "24g", 0.5041, 0.25, 0.25]]}}, "values": {"formation_energy_eV_per_atom": -2.712, "energy_above_hull_meV_per_atom": 9, "cohesive_energy_eV_per_atom": 5.59, "band_gap_eV": 4.45, "gap_is_direct": true, "least_direct_gap_eV": 4.45, "density_g_per_cm3": 6.49, "volume_Å3_per_atom": 12.97, "magnetic_order": "none", "formation_energy_with_spin_orbit_eV_per_atom": -2.706, "band_gap_with_spin_orbit_eV": 4.45, "least_direct_gap_with_spin_orbit_eV": 4.45, "dimensions_of_bonding": 3, "is_polar": false, "nearest_neighbours_Å": {"Sb–O": 1.96, "Hf–O": 2.05, "Na–O": 2.84, "Sr–O": 2.84}, "neighbours": {"Na": "12 O at 2.84 Å [NaO₁₂ cuboctahedron]", "Sr": "12 O at 2.84 Å [SrO₁₂ cuboctahedron]", "Hf": "6 O at 2.05 Å [HfO₆ octahedron]", "Sb": "6 O at 1.96 Å [SbO₆ octahedron]", "O": "1 Sb at 1.96 Å, 1 Hf at 2.05 Å (Sb–O–Hf 180°), 2 Sr at 2.84 Å and 2 Na at 2.84 Å"}, "shortest_distances_of_other_pairs_Å": {"Na–Hf": 3.48, "Na–Sb": 3.48, "Sr–Hf": 3.48, "Sr–Sb": 3.48}, "lowest_mixture_of_other_formulas": [{"formula": "SrHfO3", "space_group": "Pnma", "share_of_atoms": 0.5, "formation_energy_eV_per_atom": -3.652, "structure_is_from": "the Materials Project"}, {"formula": "NaSbO3", "space_group": "R-3", "share_of_atoms": 0.5, "formation_energy_eV_per_atom": -1.789, "structure_is_from": "the Materials Project"}], "energy_above_that_mixture_meV_per_atom": 9}, "notes_on_the_results": {"notes": ["Through its 12 O, Na shares faces with 6 Sr, 4 Hf and 4 Sb, and corners with 12 Na. Through its 12 O, Sr shares faces with 6 Na, 4 Hf and 4 Sb, and corners with 12 Sr. Through its 6 O, Hf shares faces with 4 Na and 4 Sr, and corners with 6 Sb. Through its 6 O, Sb shares faces with 4 Na and 4 Sr, and corners with 6 Hf.", "The formation energy is relative to bcc Na, fcc Sr (ferromagnetic in r²SCAN, unlike the real metal; the moments lower that metal by about 8 meV per Sr atom), hcp Hf, rhombohedral Sb and O₂ molecules.", "No moments survive from a start with parallel spins.", "The band gap is direct, at Γ."]}, "run_times": {"relaxation_and_ground_state": ["The learned potential PET-MAD, first guess at the structure, which DFT may not use (10 atoms): 9 s on 4 vCPUs (AMD EPYC).", "r²SCAN single point, 3 runs (10 atoms): from 3 s (4×4×4 k-mesh) to 9 s (7×7×7 k-mesh) on 4 vCPUs (Intel Xeon), summing to 18 s.", "r²SCAN relaxation (10 atoms, 4×4×4 k-mesh, 5 steps): 6 s on 4 vCPUs (Intel Xeon 6975P-C).", "r²SCAN single point with band energies, 2 runs (10 atoms, 4×4×4 k-mesh): 4 s (bands at 2 k-points) and 13 s (bands at 32 k-points) on 4 vCPUs.", "r²SCAN+SOC single point with band energies (10 atoms, 4×4×4 k-mesh, bands at 5 k-points): 14 s on 4 vCPUs (Intel Xeon 6975P-C).", "Together these used 4.3 vCPU-minutes."]}}